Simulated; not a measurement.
{"formula": "Pb2Cu(OH)4Cl2", "space_group": "P4mm", "property": "surface energy and band edges", "of": {"face": "(1 1 2)", "terminations": ["Pb2O2Cl, with Cu at 0.24 Å beneath it as cut", "HCl, with H at 0.46 Å beneath it as cut"]}, "method": {"name": "r²SCAN+rVV10 on a slab", "program": "dft"}, "notes": ["The cut breaks 9.8 Pb–Cl (3.19 to 3.36 Å), 2.4 Pb–O (2.45 Å), 1.2 Cu–Cl (2.52 Å) and 1.2 Cu–O (1.97 Å) bonds per nm², besides 1.2 Cu–Cl (2.94 Å) and 1.2 H–Cl (2.34 Å) contacts, for the two new faces together.", "The slab's two sides differ, so its energy and stress are their means, and any pair of numbers is in the order of the terminations.", "The slab is bare and stoichiometric. A learned potential (PET-OMat) chose its cut.", "The values leave out spin–orbit coupling.", "The remaining notes are on the crystal's structure and ground state.", "r²SCAN binds monovalent Cu in oxides too weakly against divalent Cu and the metal, by about 0.1 eV for each Cu atom in our test against measurement. So it makes Cu₂O unstable against CuO and Cu, though the real one is stable. r²SCAN binds monovalent Cu in halides too weakly against divalent Cu and the metal, by 0.3 to 0.5 eV for each Cu atom in our tests against measurement. So it makes the real CuCl, CuBr and CuI unstable, and halides with less Cu too stable.", "Without a U, the gap in r²SCAN+rVV10 of a compound with moments on an open d shell can be several times too narrow.", "r²SCAN+rVV10 can choose the wrong magnetic order, or give one to a crystal that really has none."], "caution": "Some of these results are doubtful; see the notes after them.", "structure": {"cell": {"a": 5.838, "c": 5.455}, "sites": [["Pb", "2c", 0.5, 0, 0], ["Cu", "1a", 0, 0, 0.3008], ["O", "4d", 0.235, 0.235, 0.2415], ["H", "4d", 0.3, 0.3, 0.3902], ["Cl", "1a", 0, 0, 0.7623], ["Cl", "1b", 0.5, 0.5, 0.6938]], "relaxed_in": "r²SCAN+rVV10", "starting_structure": "a measured one from the Crystallography Open Database", "slab": {"atoms": 208, "thickness_A": 18.2, "surface_cell": {"a": 8.26, "b": 19.79, "gamma": 90.0}}}, "values": {"mean_surface_energy_J_per_m2": null, "ionisation_energy_eV": null, "electron_affinity_eV": null}, "ground_state": {"method": "r²SCAN+rVV10", "program": "dft", "energy_above_hull_meV_per_atom": 5, "magnetic_order": "antiferromagnetic"}, "notes_on_the_results": {"notes": ["As cut, the slab has an electric field inside, from a polar cut or from charge that passes between its sides, and it wasn't relaxed. Another termination of this face needn't have one. Such a field tilts a slab's levels, and makes its energy depend on its thickness. So its figures are unreliable, and none is given as a value."], "on_the_method": {"known_error": "None applies, since it gives no value."}}, "run_times": {"this_property": ["The learned potential PET-OMat, first guess at the structure, which DFT may not use (26 atoms): 16 s on 4 vCPUs (AMD EPYC).", "The learned potential PET-OMat, screening and relaxations of candidate slabs, 10 runs: from 9 s (at most 96 atoms) to 4.9 min (at most 200 atoms, 7 faces) on 16 vCPUs, summing to 22 min.", "r²SCAN+rVV10 single point, 28 runs (spin-polarised): from 10 s (26 atoms, 45 k-points) to 7.8 min (208 atoms, 6 k-points, cell with vacuum) on 16 vCPUs, summing to 60 min.", "r²SCAN+rVV10 single point, 2 runs (26 atoms, spin-polarised): 22 s (40 k-points) and 30 s (36 k-points) on 4 vCPUs.", "r²SCAN+rVV10 single point, 4 runs (208 atoms, spin-polarised, cell with vacuum): from 5.6 min (25 k-points) to 29 min (21 k-points) on 32 vCPUs, summing to 57 min.", "r²SCAN+rVV10 relaxation in a fixed cell, 2 runs (4 k-points, spin-polarised, cell with vacuum, 7 steps): 2.7 min (130 atoms) and 5.4 min (208 atoms) on 16 vCPUs (AMD EPYC).", "r²SCAN+rVV10 single point with band energies (208 atoms, 4 k-points, bands at 10 k-points, spin-polarised, cell with vacuum): 6.8 min on 16 vCPUs (AMD EPYC).", "r²SCAN+rVV10 single point with band energies (26 atoms, 3×3×3 k-mesh, bands at 1 k-point, spin-polarised): 19 s on 4 vCPUs (Intel Xeon).", "HSE06 single point with band energies (26 atoms, 3×3×3 k-mesh, bands at 3 k-points, spin-polarised): 52 s on 16 vCPUs (AMD EPYC).", "HSE06 single point (130 atoms, 2 k-points, spin-polarised, cell with vacuum): 6.9 min on 16 vCPUs (AMD EPYC).", "Together these used 59 vCPU-hours.", "These runs were for 10 cuts of its faces together."]}}